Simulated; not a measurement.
{"formula": "Sc3IrGa5", "space_group": "P-62m", "property": "electric field gradients and quadrupole couplings", "method": {"name": "r²SCAN", "program": "dft", "known_error": "These runs use's own PAW data, which differ from the ground state's."}, "notes": ["The gradients are for atoms at rest. Vzz is the tensor's principal value of largest size. A coupling is the size of eQVzz/h, for the isotope's tabulated quadrupole moment Q (Stone, IAEA, INDC(NDS)-0833, 2021). A site's number counts its element's sites in the structure's order.", "Spin–orbit coupling is left out, which can move the gradients at and beside Ir. In our tests it moved some heavy elements' by next to nothing, and Bi's in Bi₂Se₃ by over half."], "caution": "Some of these results are doubtful; see the notes after them.", "structure": {"cell": {"a": 6.633, "c": 4.1}, "sites": [["Sc", "3f", 0.416, 0, 0], ["Ir", "1a", 0, 0, 0], ["Ga", "2d", "1/3", "2/3", 0.5], ["Ga", "3g", 0.7574, 0, 0.5]], "relaxed_in": "r²SCAN", "starting_structure": "a guess, made by putting other elements into another crystal's structure, and relaxing or resizing it with learned potentials"}, "values": {"sites": {"Sc": {"Vzz_1e21_V_per_m2": 1.73, "asymmetry": 0.36, "isotope": "45Sc", "quadrupole_coupling_size_MHz": 9.19, "highest_NQR_line_MHz": 1.94}, "Ir": {"Vzz_1e21_V_per_m2": -4.12, "asymmetry": 0.0, "Vzz_axis": "along c", "isotope": "191Ir", "quadrupole_coupling_size_MHz": 81.4, "highest_NQR_line_MHz": 40.7}, "Ga1": {"Vzz_1e21_V_per_m2": -5.9, "asymmetry": 0.0, "isotope": "69Ga", "quadrupole_coupling_size_MHz": 24.4, "highest_NQR_line_MHz": 12.2}, "Ga2": {"Vzz_1e21_V_per_m2": -7.1, "asymmetry": 0.29, "isotope": "69Ga", "quadrupole_coupling_size_MHz": 29.4, "highest_NQR_line_MHz": 14.9}}}, "ground_state": {"method": "r²SCAN", "program": "dft", "energy_above_hull_meV_per_atom": 0, "magnetic_order": "none"}, "notes_on_the_results": {"notes": ["By Löwdin's projections in the DFT code, Ir's d orbitals hold 8.10 electrons, and dxy + dx²−y² − (dxz + dyz)/2 − dz² is +0.10, with z along the axis of Vzz. These counts move charge from anions to cations, so they compare only between sites with like neighbours, and to about 0.03 electron. A positive imbalance makes Vzz more positive, but uneven p orbitals, which aren't counted, often outweigh it.", "The gradient at Ir is less sure than the known error says.", "At Sc, Ga1 and Ga2, a coarser mesh of k-points may change the gradient by up to a quarter, or by 0.04 × 10²¹ V/m² where it is small."]}, "run_times": {"this_property": ["r²SCAN single point with electric field gradients (9 atoms, 2,940 k-points): 71 s on 4 vCPUs (Intel Xeon).", "r²SCAN single point with electric field gradients on a coarser k-mesh as a check (9 atoms, 1,600 k-points): 57 s on 4 vCPUs (Intel Xeon).", "r²SCAN single point (9 atoms, 768 k-points): 27 s on 4 vCPUs (Intel Xeon).", "Together these used 10 vCPU-minutes."]}}